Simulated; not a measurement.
{"formula": "CaLaMg2", "space_group": "P4/mmm", "property": "optical response and colour of a metal", "method": {"name": "r²SCAN", "program": "dft", "known_error": "In our tests on 21 metals, its reflectance near 633 nm missed the measured one by 4 percentage points in the median, but by 19 to 28 in copper, TiN and AuAl₂, and in an earlier test by 38 in VN."}, "notes": ["The spectrum is that of independent particles, without local fields or spin–orbit coupling. The free electrons' damping isn't calculated, but taken as 0.1 eV. The transitions between bands are smeared by 0.1 eV, and their lifetimes, which would smooth peaks and dips, are left out.", "A reflectance is a flat surface's at normal incidence, and the colour is that of its mirror reflection in daylight. They and ε are means over polarisations. The film is free-standing and has that mean ε, and the sunlight is AM1.5G. The sphere is far smaller than the wavelength, and a value for a range is a mean over photon energy. The dip is the lowest clear local minimum from 390 to 750 nm, and its place is only rough.", "These are the figures of the magnetic order that is given, and can change much with that order. The plasma energy and colour can be far off if the moments are false. r²SCAN misplaces the f levels of La, so the transitions from or to them are unreliable.", "The lowest plasmon is taken as the first energy at which ε₁ rises through zero with an ε₂ under 2, or under 5 if that zero is sharp. The strongest peak of energy loss can lie far higher. Over 8 eV ε₁ often grazes zero, so the plasmon can be many eV wide, and another zero could have counted. Its energy hasn't been tested against measurement."], "caution": "The crystal's structure or ground state is in some doubt; see the notes after the results.", "values": {"unscreened_plasma_energy_of_free_electrons_eV": 3.41, "least_unscreened_plasma_energy_over_polarisations_eV": 2.95, "polarisation_of_plasmon_and_onset": "across c", "lowest_plasmon_eV": 10.11, "interband_onset_eV": null, "reflectance_percent": {"450 nm": 58, "550 nm": 55, "633 nm": 62, "650 nm": 62}, "permittivity_at_633_nm": {"ε1": -7.9, "ε2": 15}, "dip_in_reflectance": {"wavelength_nm": 540, "reflectance_percent": 55}, "interband_ε2": {"0.5 eV": 57, "0.75 eV": 39, "1 eV": 29, "1.25 eV": 23, "1.5 eV": 21, "2 eV": 14, "3 eV": 8.0, "5 eV": 3.4}, "plasmonic_quality_−ε1/ε2_at_633_nm": 0.54, "colour_CIELAB": {"L*": 80, "a*": 3, "b*": -1, "C*": 3}, "sunlight_absorbed_by_an_opaque_piece_percent": 38, "daylight_through_a_10_nm_film_percent": 32, "width_of_hyperbolic_range_eV": 0.0, "absorption_of_a_small_sphere_in_water_um2_per_um3": {"400 to 700 nm": 24, "700 to 1350 nm": 6.2}, "mean_interband_ε2_from_800_to_2500_nm": 32}, "structure": {"cell": {"a": 4.011, "c": 7.875}, "sites": [["Ca", "1a", 0, 0, 0], ["La", "1b", 0, 0, 0.5], ["Mg", "2h", 0.5, 0.5, 0.2486]], "relaxed_in": "r²SCAN", "starting_structure": "a calculated one from the Alexandria database"}, "ground_state": {"method": "r²SCAN", "program": "dft", "energy_above_hull_meV_per_atom": 28, "magnetic_order": "ferromagnetic", "kind_of_order_is_decided_in_this_method": false}, "notes_on_the_results": {"notes": ["The free electrons' plasma energy is 3.41 eV (3.6 across c and 2.9 along c). The plasmon is given for light polarised across c, where the crystal conducts best. With the transitions between bands, the lowest plasmon lies at 10.11 eV, where that polarisation's ε₁ rises through zero and ε₂, with the free electrons' part, is 0.20.", "Up to 8 eV, the mean ε₂ of the transitions between bands has a local peak of 3.7 at 5.8 eV. For light polarised across c, the ε₂ of the transitions between bands is already over 1 at 0.3 eV, the lowest energy that is looked at, so no onset is given. A clear window, in which it stays under 1 just above the plasmon, is looked for only where the plasmon lies under 5 eV.", "Between 0.5 and 5 eV, a small sphere of it in water absorbs with its most prominent peak at 4.36 eV, where its cross-section for each volume is 152 μm² per μm³ and ε is −2.7 + 2.4i. The sphere's plasmon needs ε₁ near −3.5 and a small ε₂.", "From 0.52 eV to 0.65 eV, ε₁ is negative for one polarisation and positive for another. But to count as hyperbolic it has to be larger in size than ε₂ in both, and no such range is 0.05 eV wide. Within that stretch it comes nearest at 0.58 eV, where ε is −33 + 57i across c and 2.1 + 52i along c.", "The remaining notes are on the crystal's structure and ground state.", "The crystal lies 28 meV per atom above another structure of this formula, one from the Materials Project in space group Fm-3m.", "The magnetic order is undecided, since the lowest states are too close to rank with confidence. DFT often gives a metal weak moments that the real one lacks, so this one's may not be real."]}, "run_times": {"this_property": ["r²SCAN single point with independent-particle optics (4 atoms, 1,728 k-points, 74 bands, k·p interpolation between the k-points, spin-polarised): 2.2 min on 4 vCPUs (AMD EPYC)."]}}